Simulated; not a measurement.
{"formula": "SrMoO4", "space_group": "I4_1/a", "property": "the elastic constants, and the bulk, shear and Young's moduli, in HSE06+D3", "method": {"name": "small strains in HSE06, starting from the crystal as relaxed in HSE06+D3", "program": "dft", "run_in": "HSE06+D3", "as_run": ["The DFT code strained the relaxed crystal in HSE06+D3. Its stresses are corrected for a coarse k-mesh by runs of r²SCAN+rVV10."], "in_general": "The crystal is relaxed in HSE06, with D3 dispersion if its ground state is in HSE06+D3 or has layers, chains or molecules, and strained slightly along each independent direction, in its magnetic order. Each cell's atoms are relaxed on a coarse k-mesh, and r²SCAN's change of stress on a fine one corrects for that, except in magnetic, correlated or nearly gapless insulators. The moduli are Hill's means at 0 K. The DFT code relaxes the crystal and each strained cell's atoms, and gives the stresses. Our own scripts combine them and fit the constants."}, "notes": ["The DFT code strained the relaxed crystal in HSE06+D3. Its stresses are corrected for a coarse k-mesh by runs of r²SCAN+rVV10."], "structure": {"origin_choice": 2, "cell": {"a": 5.368, "c": 11.873}, "sites": [["Sr", "4a", 0, 0.25, 0.125], ["Mo", "4b", 0, 0.25, 0.625], ["O", "16f", 0.1381, 0.0141, 0.7065]], "relaxed_in": "HSE06+D3", "starting_structure": "a measured one from the Crystallography Open Database"}, "values": {"bulk_modulus_in_HSE06+D3_in_GPa": 75, "shear_modulus_in_HSE06+D3_in_GPa": 37, "Young's_modulus_in_HSE06+D3_in_GPa": 96}, "notes_on_the_results": {"notes": ["Elastic constants in GPa (atoms relaxed under strains of about 1%, x along a and y in the plane of a and b): C₁₁ = 128, C₁₂ = 62.7, C₁₃ = 46.5, C₃₃ = 110, C₄₄ = 37.6, C₆₆ = 48.3, C₁₆ = −14.0.", "A polycrystal, by Hill's mean: bulk modulus 74.7 GPa, shear modulus 37.4 GPa, Young's modulus 96.1 GPa, Poisson's ratio 0.29.", "Held at the hybrid's lattice and not its own, and with its atoms relaxed, r²SCAN+rVV10 gives a bulk modulus of 81.1 GPa and a shear modulus of 37.9 GPa."]}, "run_times": {"this_calculation": ["r²SCAN+rVV10 relaxation in a fixed cell for the elastic constants, 5 runs (12 atoms, 128 k-points): from 15 s (5 steps) to 56 s (6 steps) on 16 vCPUs, summing to 2.3 min.", "HSE06+D3 relaxation in a fixed cell for the elastic constants, 4 runs (12 atoms, 16 k-points): from 31 s (3 steps) to 3.9 min (5 steps) on 16 vCPUs (Intel Xeon), summing to 8.9 min.", "r²SCAN+rVV10 single point for the elastic constants, 6 runs (12 atoms): from 6 s (16 k-points) to 18 s (128 k-points) on 4 vCPUs (Intel Xeon), summing to 61 s.", "r²SCAN+rVV10 single point for the elastic constants, 2 runs (12 atoms, 128 k-points): 13 to 16 s each on 16 vCPUs (Intel Xeon).", "Together these used 3.2 vCPU-hours."]}}